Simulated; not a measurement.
{"formula": "K2CeCuCl8", "space_group": "P-1", "property": "relaxed structure and formation energy", "method": {"name": "r²SCAN+rVV10", "program": "dft", "known_error": "On compounds with a large volume per atom in our tests, it missed measured formation enthalpies by 0.06 eV per atom and volumes by 1.7% on average. Its competing phases and elements may have used any of our builds. Put on one zero, their energies agreed within 0.13 meV per atom in nine of ten, but about one magnetic run in fifty ended in another state."}, "notes": ["The hull is built from a list of measured and predicted phases of these elements, in the same method. Most of those were relaxed by a learned potential and then loosely by DFT, which in a few left the potential's cell as it was.", "In our tests the cohesive energies of 22 transition metals missed by 0.4 eV per atom on average, and a compound carries its elements' errors in proportion.", "A label such as Cl1 counts that element's sites, in the structure's order.", "The formation energy is relative to bcc K, fcc Ce, fcc Cu and Cl₂ molecules.", "Our list of phases has no other structure of this formula, so none was compared.", "r²SCAN binds monovalent Cu in halides too weakly against divalent Cu and the metal, by 0.3 to 0.5 eV for each Cu atom in our tests against measurement. So it makes the real CuCl, CuBr and CuI unstable, and halides with less Cu too stable.", "Its gap is called direct or indirect in the zone of the magnetic cell, which is twice as large as the crystal's primitive cell and folds its bands.", "Without a U, the gap in r²SCAN+rVV10 of a compound with moments on an open d shell can be several times too narrow.", "r²SCAN+rVV10 can choose the wrong magnetic order, or give one to a crystal that really has none."], "structure": {"cell": {"a": 6.626, "b": 7.112, "c": 8.012, "alpha": 74.83, "beta": 71.61, "gamma": 73.36}, "sites": [["K", "2i", 0.4029, 0.3616, 0.3226], ["Ce", "1a", 0, 0, 0], ["Cu", "1b", 0, 0, 0.5], ["Cl", "2i", 0.1569, 0.6789, 0.5523], ["Cl", "2i", 0.2362, 0.041, 0.2017], ["Cl", "2i", 0.201, 0.6276, 0.0176], ["Cl", "2i", 0.2783, 0.087, 0.6921]], "relaxed_in": "r²SCAN+rVV10", "before_relaxation": {"source": "a calculated one from the Alexandria database", "space_group": "P-1", "cell": {"a": 7.044, "b": 7.59, "c": 8.147, "alpha": 74.68, "beta": 71.99, "gamma": 69.56}, "sites": [["K", "2i", 0.398, 0.3488, 0.3322], ["Ce", "1a", 0, 0, 0], ["Cu", "1b", 0, 0, 0.5], ["Cl", "2i", 0.1824, 0.6914, 0.5398], ["Cl", "2i", 0.207, 0.0467, 0.2102], ["Cl", "2i", 0.2203, 0.6426, 0.0172], ["Cl", "2i", 0.2749, 0.0843, 0.7129]]}}, "values": {"formation_energy_eV_per_atom": -1.911, "energy_above_hull_meV_per_atom": 45, "cohesive_energy_eV_per_atom": 3.65, "band_gap_eV": 1.02, "gap_is_direct": true, "least_direct_gap_eV": 1.02, "density_g_per_cm3": 2.79, "volume_Å3_per_atom": 28.1, "magnetic_order": "antiferromagnetic", "kind_of_order_is_decided_in_this_method": true, "net_moment_μB_per_formula_unit": 0.0, "dimensions_of_bonding": 3, "is_polar": false, "nearest_neighbours_Å": {"Cu–Cl": 2.21, "Ce–Cl": 2.59, "K–Cl": 3.05}, "neighbours": {"K": "8 Cl at 3.05 to 3.60 Å", "Ce": "6 Cl (2 at 2.59, 2 at 2.62 and 2 at 2.69 Å) [CeCl₆ octahedron, angles 84 to 96°]", "Cu": "6 Cl (2 at 2.21, 2 at 2.40 and 2 at 3.02 Å) [CuCl₆ octahedron, uneven bonds, angles 81 to 99°]", "Cl1": "1 Cu at 2.21 Å and 3 K (1 at 3.05, 1 at 3.29 and 1 at 3.60 Å)", "Cl2": "1 Cu at 2.40 Å, 1 Ce at 2.69 Å and 1 K at 3.26 Å", "Cl3": "1 Ce at 2.59 Å and 2 K at 3.09 and 3.13 Å", "Cl4": "1 Ce at 2.62 Å, 1 Cu at 3.02 Å and 2 K at 3.10 and 3.29 Å"}, "shortest_distances_of_other_pairs_Å": {"K–Cu": 3.92}, "lowest_mixture_of_other_formulas": [{"formula": "K2CeCl6", "space_group": "P2_1/c", "share_of_atoms": 0.75, "formation_energy_eV_per_atom": -2.339, "structure_is_from": "Alexandria"}, {"formula": "CuCl2", "space_group": "C2/m", "share_of_atoms": 0.25, "formation_energy_eV_per_atom": -0.804, "structure_is_from": "the Materials Project"}], "energy_above_that_mixture_meV_per_atom": 45}, "notes_on_the_results": {"notes": ["DFT reaches this structure both by itself and after a learned potential has taken the relaxation's first steps. No distortion of lower symmetry was looked for, except any that an order of spins or orbitals brings, so the crystal may be unstable against one.", "Through its 6 Cl, Ce shares edges with 2 Cu. Through its 6 Cl, Cu shares edges with 2 Ce. That count leaves out K."]}, "run_times": {"relaxation_and_ground_state": ["The learned potential PET-MAD, first guess at the structure, which DFT may not use (12 atoms): 19 s on 4 vCPUs (AMD EPYC).", "r²SCAN+rVV10 single point, 26 runs (spin-polarised): from 7 s (12 atoms, 36 k-points, light settings) to 42 s (24 atoms, 72 k-points) on 16 vCPUs (Intel Xeon), summing to 8.7 min.", "r²SCAN+rVV10 single point (12 atoms, 36 k-points, light settings): 12 s on 4 vCPUs (Intel Xeon).", "r²SCAN+rVV10 relaxation, 4 runs (12 atoms, spin-polarised): from 13 s (36 k-points, 2 steps) to 47 s (60 k-points, 7 steps) on 16 vCPUs (Intel Xeon), summing to 2.0 min.", "r²SCAN+rVV10 single point with band energies, 2 runs (24 atoms, 72 k-points, spin-polarised): 1.8 min (bands at 45 k-points) and 3.1 min (bands at 95 k-points) on 16 vCPUs (Intel Xeon).", "Together these used 4.2 vCPU-hours."]}}